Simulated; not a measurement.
{"formula": "Rh5Ir2Zn", "space_group": "I4/mmm", "property": "orbital make-up of the electronic states", "method": {"name": "r²SCAN, with Löwdin's projections of the states", "program": "our DFT code", "known_error": "In our tests on 61 crystals, our DFT code and VASP agreed within 0.05 eV on a centre and 1 point on a share nine times in ten, but another choice of orbitals often changes a share by 10 to 60% of itself, and typically moves a centre by 0.1 eV, or by 0.3 for an early metal's d and 0.7 for a metal's p."}, "notes": ["Our DFT code projects the states on free atoms' orbitals, made orthogonal by Löwdin's method, and our own script averages over energy, so counts and shares are approximate.", "A shell's centre is the mean energy of the middle 80% of its filled states, over all its element's atoms, and its marks are the means around their 10% and 90% points. Its count includes its share of the bonds, so a formally empty shell has one too.", "In our tests against measurement (in arXiv:1505.05245 and arXiv:2007.11150), r²SCAN put the d states of Zn and Cd 1.6 to 3.2 eV too high.", "Energies are from the Fermi level, and states are counted down to −12 eV, or −17 for Zn 3d. A shell may have gaps between its marks, so its centre is a mean and needn't be a level. Weight in a distant band can pull a mark far out, and the centre too.", "Densities of states are of both spins, and are converged to about 5%, except beside narrow peaks and in dips. Those at the Fermi level are averaged over about 0.1 eV, so beside a steep edge they take in its tail.", "The rest of the states lies in shells that aren't named, such as most elements' outer s, or in no orbital, as between the atoms. Most metals' empty p shells aren't projected on, so their neighbours' counts and shares take in part of that weight.", "These states are calculated without spin–orbit coupling, which would split Ir 5d."], "structure": {"cell": {"a": 3.814, "c": 15.227}, "sites": [["Rh", "2a", 0, 0, 0], ["Rh", "8g", 0, 0.5, 0.1267], ["Ir", "4e", 0, 0, 0.2512], ["Zn", "2b", 0, 0, 0.5]], "relaxed_in": "r²SCAN", "starting_structure": "a calculated one from the Alexandria database"}, "values": {"filled_shells": {"Rh 4d": {"electrons_per_atom": 8.2, "centre_eV": -2.91, "lower_mark_eV": -5.7, "upper_mark_eV": -0.7}, "Ir 5d": {"electrons_per_atom": 7.8, "centre_eV": -3.86, "lower_mark_eV": -6.3, "upper_mark_eV": -0.8}, "Zn 3d": {"electrons_per_atom": 10.0, "centre_eV": -7.02, "lower_mark_eV": -7.2, "upper_mark_eV": -6.1}}, "states_at_the_fermi_level_per_eV_per_atom": 1.07, "mean_states_per_eV_per_atom_in_ranges_from_the_fermi_level": {"−1.5 to 0 eV": 1.21, "−0.3 to 0 eV": 1.04, "0 to 0.3 eV": 0.98, "0 to 1.5 eV": 0.88}, "shares_at_the_fermi_level_percent": {"Rh 4d": 61, "Ir 5d": 30, "the rest": 9}, "states_at_the_fermi_level_per_eV_per_atom_of_its_element": {"Rh 4d": 1.05, "Ir 5d": 1.27, "Zn 3d": 0.033}}, "ground_state": {"method": "r²SCAN", "program": "our DFT code", "energy_above_hull_meV_per_atom": 46, "magnetic_order": "none"}, "notes_on_the_results": {"notes": ["Within 1.5 eV of the Fermi level the density of states, per eV and atom and averaged over about 0.1 eV, is highest (1.42) at +0.55 eV. Within 1.5 eV of the Fermi level it is lowest (0.19) at the upper end of that range."]}, "run_times": {"this_property": ["Our DFT code, r²SCAN single point with density of states (8 atoms, 10×10×10 k-mesh, 18×18×18 k-mesh for the density of states): 41 s on 16 vCPUs (Intel Xeon)."]}}